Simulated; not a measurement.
{"formula": "CdAs2O6", "space_group": "P-31m", "property": "elastic stiffness", "method": {"name": "r²SCAN, from the stresses under strains of about 1% with the atoms relaxed, at 0 K", "program": "dft", "known_error": "In our tests of r²SCAN on semiconductors and insulators without moments, the bulk modulus was typically 6% from the measured one (167 crystals), and the shear modulus 4%, mostly too high (57)."}, "notes": ["The constants are the independent ones, in Voigt's notation, with x along a and y in the plane of a and b.", "The first three moduli are a polycrystal's, as Hill's means of Reuss's and Voigt's bounds, and they give the sound speeds and the Debye temperature. The hydrostatic bulk modulus is a single crystal's, in the limit of zero pressure. The minimum conductivity is Cahill's estimate of what vibrations alone would carry in the same solid fully disordered, at high temperature, and isn't the crystal's.", "An elastically stable crystal can still have unstable vibrations.", "The remaining notes are on the crystal's structure and ground state.", "The gap in r²SCAN is typically 20 to 30% too narrow, by our tests."], "values": {"bulk_modulus_GPa": 152, "shear_modulus_GPa": 69.5, "young_modulus_GPa": 181, "poisson_ratio": 0.3, "elastically_stable": true, "elastic_constants_GPa": {"C11": 349, "C12": 149, "C13": 76.6, "C33": 178, "C44": 44.6, "C15": 11.2}, "density_g_per_cm3": 5.97, "hydrostatic_bulk_modulus_GPa": 140, "bulk_modulus_bounds_GPa": [140, 164], "shear_modulus_bounds_GPa": [62.8, 76.2], "universal_anisotropy_index": 1.2, "bulk_over_shear_modulus": 2.19, "young_moduli_along_x_y_z_GPa": [269, 269, 154], "linear_compressibilities_along_x_y_z_per_TPa": [1.32, 1.32, 4.49], "longitudinal_sound_speed_km_per_s": 6.41, "transverse_sound_speed_km_per_s": 3.41, "mean_sound_speed_km_per_s": 3.81, "debye_temperature_K": 509, "minimum_lattice_thermal_conductivity_W_per_m_K": 1.5}, "structure": {"cell": {"a": 4.845, "c": 4.903}, "sites": [["Cd", "1a", 0, 0, 0], ["As", "2d", "1/3", "2/3", 0.5], ["O", "6k", 0.3757, 0, 0.2915]], "relaxed_in": "r²SCAN", "starting_structure": "a measured one from the Crystallography Open Database"}, "ground_state": {"method": "r²SCAN", "program": "dft", "energy_above_hull_meV_per_atom": 0, "magnetic_order": "none"}, "run_times": {"this_property": ["r²SCAN relaxation in a fixed cell for the elastic constants, 5 runs (9 atoms, 6×6×6 k-mesh): from 5 s (1 step) to 31 s (5 steps) on 4 vCPUs, summing to 96 s."]}}